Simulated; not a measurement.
{"material": "amorphous Zr₄₂Al₂₈Si₂₁Cu₉", "family": "amorphous metals", "design": {"base": "Zr", "second": "Si", "second_percent": 21, "third": "Al", "third_percent": 28, "fourth": "Cu", "fourth_percent": 9}, "nominal_atomic_percent": {"Al": 28.0, "Cu": 9.0, "Si": 21.0, "Zr": 42.0}, "method": "The learned potential PET-MAD-S 1.6 cooled 6 melts of about 100 atoms (starting temperature 2300 to 2600 K) at 25 to 29 K/ps, with its pressure corrected to DFT's, to 45% of their starting temperature, and then to 300 K in a few ps. r²SCAN then relaxed each glass's atoms and volume at 0 K. So fast a quench leaves more disorder than a real glass has, and the composition may really crystallise or unmix. VASP then calculated the cells in r²SCAN at one k-point, without spin. A cell counts as relaxed if no force is over 0.15 eV/Å. A learned potential proposes how the ions follow a strain, and directions in which it slides are pinned. That can leave one cell's modulus a fifth too high. The moduli are Voigt's averages, an upper bound. Neighbours are counted within the mean of their solid-angle shells, and their means are over the atoms. The mean bond length averages each kind of bond's median. In the list of neighbours alone, the pairs of Zr with any metal are instead counted up to the first minimum in each pair's radial distribution function, pooled over our metallic glasses: 3.84 Å for Al–Zr, 3.82 Å for Cu–Zr and 4.18 Å for Zr–Zr. Those minima are broad, and cutoffs that were 0.1 Å shorter would lower the count around Zr by 2%. The longest of those pairs needn't touch. The solid-angle shells leave out a large atom's furthest neighbours, so the mean coordination number is under this list's average of 12.9, and the mean bond length is shorter than it would be over this list's pairs. Counts up to those minima weren't in the check against measurements. The formation energy is from the elements' crystals and molecules, whose runs had their own cutoff and k-meshes, with no correction.", "check_against_measurements": {"summary": "Against measurements on amorphous metals, this method's mean error, and its root-mean-square error in a change, were: density 3% high and 9% (31 cases); Young's modulus 9% low and 17% (58 cases, and 2 with no value). Over amorphous materials of all sorts, they were 1% high and 2% for 50 bond lengths, and 1% high and 13% for 53 coordination numbers. No formation energy or thermal conductivity was compared. Magnetisations were compared almost only for alloys rich in Fe, Co and Ni. The spins start parallel, so a dilute alloy can keep a moment here and really be no ferromagnet, as Co₄₅Y₅₅ did, with 0.12 T.", "properties": {"density": {"bar": "missed, with an error in a change of 9%, against a bar of 5.5% and 80% for predicting no change", "least_change_taken_as_resolved": "10%"}, "Young's modulus": {"bar": "missed, with an error in a change of 17% (20% among films), against a bar of 11% and 81% for predicting no change", "least_change_taken_as_resolved": "22%"}}}, "caution": "Some of these results are doubtful; see the notes after them.", "density_g_per_cm3": {"mean": 5.276, "standard_error": 0.006, "cells": 6}, "youngs_modulus_gpa": null, "mean_coordination": {"mean": 11.81, "standard_error": 0.034, "cells": 6}, "mean_bond_length_angstrom": {"mean": 2.936, "standard_error": 0.004, "cells": 6}, "formation_energy_ev_per_atom": {"mean": -0.467, "standard_error": 0.005, "cells": 6}, "reuss_lower_bound_on_youngs_modulus_gpa": null, "neighbours": {"Al": {"Al": {"number": 2.524, "median_distance_angstrom": 2.782}, "Cu": {"number": 1.018, "median_distance_angstrom": 2.53}, "Si": {"number": 1.565, "median_distance_angstrom": 2.674}, "Zr": {"number": 6.387, "median_distance_angstrom": 3.006}}, "Cu": {"Al": {"number": 3.167, "median_distance_angstrom": 2.53}, "Cu": {"number": 0.667, "median_distance_angstrom": 2.62}, "Si": {"number": 1.574, "median_distance_angstrom": 2.419}, "Zr": {"number": 5.463, "median_distance_angstrom": 2.954}}, "Si": {"Al": {"number": 2.087, "median_distance_angstrom": 2.674}, "Cu": {"number": 0.675, "median_distance_angstrom": 2.419}, "Si": {"number": 0.825, "median_distance_angstrom": 2.92}, "Zr": {"number": 6.333, "median_distance_angstrom": 2.811}}, "Zr": {"Al": {"number": 4.258, "median_distance_angstrom": 3.006}, "Cu": {"number": 1.171, "median_distance_angstrom": 2.954}, "Si": {"number": 3.167, "median_distance_angstrom": 2.811}, "Zr": {"number": 7.063, "median_distance_angstrom": 3.463}}}, "notes_on_the_results": {"why_null": "Values of youngs_modulus_gpa and reuss_lower_bound_on_youngs_modulus_gpa that aren't known to be sound are left out.", "remarks": ["For Si–Si, over half of the pairs counted lie more than 0.4 Å beyond the sum of their covalent radii, so the figures may take in near contacts as well as bonds."]}, "run_times": ["melt and quench on the learned potential PET-MAD-S 1.6 (with VASP's single points, to correct its pressure), 6 runs (98 to 102 atoms): 5,550 to 6,228 s each on 4 vCPUs (AMD EPYC).", "r²SCAN relaxation in VASP, 6 runs (98 to 102 atoms): 705 to 2,182 s each on 16 vCPUs (AMD EPYC, Intel Xeon).", "r²SCAN elastic constants in VASP, 6 runs (98 to 102 atoms): 1,341 to 2,456 s each on 16 vCPUs (AMD EPYC, Intel Xeon)."]}